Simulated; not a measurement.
{"formula": "SrAuO2", "space_group": "C2/m", "property": "spin–orbit splittings at the band edges", "method": {"name": "r²SCAN with spin–orbit coupling", "program": "dft", "known_error": "In our tests on 11 semiconductors with no atom heavier than tellurium, r²SCAN's split-off energies were typically 5% under the measured ones (in Carrier and Wei, arXiv:cond-mat/0403409), while its gaps are usually too narrow, and its spin splittings have had only one test against measurement (Sakano et al., arXiv:1205.3005)."}, "notes": ["The bands, and so the gap, were made self-consistent with spin–orbit coupling, with no atom moved.", "The crystal has an inversion, which with time reversal keeps every level twofold, so no band's spins are split.", "Coordinates of k are in the reciprocal axes of the conventional cell.", "The remaining notes are on the crystal's structure and ground state.", "In our tests on compounds of Rh, Ir, Pd, Pt or Au with oxygen or a halogen, the gap in r²SCAN was typically 30 to 50% narrower than HSE06's, which may itself be too wide."], "structure": {"cell": {"a": 7.088, "b": 9.851, "c": 3.624, "beta": 89.94}, "sites": [["Sr", "4e", 0.25, 0.25, 0], ["Au", "2c", 0, 0, 0.5], ["Au", "2d", 0, 0.5, 0.5], ["O", "4h", 0, 0.2058, 0.5], ["O", "4i", 0.2508, 0, 0.7725]], "relaxed_in": "r²SCAN", "starting_structure": "a calculated one from the Materials Project"}, "values": {"r²SCAN_gap_without_the_coupling_eV": 1.83, "r²SCAN_gap_with_the_coupling_eV": 1.8, "valence_top_at": "zone-boundary point k = (0, 1, 0)", "conduction_bottom_at": "zone-boundary point k = (0.5, 0.5, 0.5)", "valence_spin_splitting_meV": 0, "valence_spin_splitting_coefficient_α_eV_Å": 0, "conduction_spin_splitting_meV": 0, "conduction_spin_splitting_coefficient_α_eV_Å": 0}, "ground_state": {"method": "r²SCAN", "program": "dft", "energy_above_hull_meV_per_atom": 49, "magnetic_order": "none"}, "notes_on_the_results": {"notes": ["Without the coupling, neither edge is a threefold level that lies clear of the other bands, so no split-off energy is given."]}, "run_times": {"this_property": ["r²SCAN+SOC single point with band energies (8 atoms, 80 k-points, with a search for the band edges over many further k-points): 11 s on 16 vCPUs (AMD EPYC)."]}}